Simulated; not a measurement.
{"formula": "Cu2SiTe3", "space_group": "Cc", "property": "refractive index and optical absorption", "method": {"name": "r²SCAN+rVV10 by independent particles, moved to HSE06's gap, without excitons, local fields, phonons or spin–orbit coupling", "program": "dft", "known_error": "In our tests on 54 crystals with direct gaps over 1.2 eV, it missed the refractive index measured below the gap by 3% on average, while Abbe numbers were about a quarter too high, and absorption near the edge was often only half the measured."}, "notes": ["If p, d or f levels of Te form a band edge, spin–orbit coupling mixes them, which can shrink the spread between polarisations.", "The onsets share the error of HSE06's gap. In our tests on 80 compounds of Cu or Ag, HSE06 missed the measured gap by 0.35 eV on average, and was usually too narrow.", "The remaining notes are on the crystal's structure and ground state.", "The ground state's two gaps alone don't show whether spin–orbit coupling has inverted the bands.", "r²SCAN+rVV10 puts Cu's and Ag's filled d levels too high, so such a compound's gap is typically 0.6 to 1.1 eV too narrow, and can close.", "With spin–orbit coupling a gap in r²SCAN+rVV10 is usually too narrow, unless the bands are inverted, so it needn't be nearer the real one than the gap without."], "caution": "Some of these results are doubtful; see the notes after them.", "structure": {"cell": {"a": 7.191, "b": 12.532, "c": 7.208, "beta": 108.97}, "sites": [["Cu", "4a", 0, 0.0851, 0], ["Cu", "4a", 0.0127, 0.2534, 0.5045], ["Si", "4a", 0.0219, 0.415, 0.0201], ["Te", "4a", 0.3799, 0.084, 0.1345], ["Te", "4a", 0.3858, 0.2481, 0.6329], ["Te", "4a", 0.391, 0.4151, 0.1265]], "relaxed_in": "r²SCAN+rVV10", "starting_structure": "a calculated one from the Materials Project"}, "values": {"refractive_index_at_long_wavelengths": 3.55, "electronic_permittivity": 12.6, "refractive_index_at_589_nm": 3.31, "refractive_index_at_589_nm_by_polarisation": {"at 9° from c": 2.95, "along b": 3.26, "nearly perpendicular to the bc plane": 3.71}, "birefringence_at_long_wavelengths": 0.243, "birefringence_at_589_nm": 0.756, "abbe_number": null, "onset_of_direct_absorption_at_1_per_μm_eV": 1.06, "onset_above_band_gap_eV": 0.18, "onset_of_direct_absorption_at_10_per_μm_eV": 1.37, "direct_absorption_at_589_nm_per_μm": 23, "efficiency_of_an_ideal_solar_cell_0.5_μm_thick_by_direct_absorption_percent": 24.8}, "ground_state": {"method": "r²SCAN+rVV10", "program": "dft", "energy_above_hull_meV_per_atom": 21, "magnetic_order": "none"}, "notes_on_the_results": {"notes": ["Every transition is moved up by 0.48 eV, which makes the least direct gap 1.00 eV, as in HSE06. The band gap in HSE06 is 0.88 eV, and without phonons nothing is absorbed between the two.", "The transition across r²SCAN+rVV10's least direct gap, at Γ, is allowed: its Kane energy 2|p|²/m is 2.57 eV, as a mean over polarisations. Another strong transition lies only 0.14 eV higher, and isn't counted.", "Some polarisation reaches 1 per μm at 1.00 eV, and at 1.16 eV all of them do, a spread of 0.16 eV. The first polarisation lies nearly perpendicular to the ab plane and the last at 3° from a, 85° apart.", "Up to 8 eV, the mean ε₂, smoothed, has peaks of 10 at 1.8 eV, 12 at 3.1 eV, 12 at 4.1 eV and 10 at 5.2 eV.", "Light of 589 nm lies above the direct gap, so the index there is the real part of a complex one, which we haven't tested and which can change fast with the wavelength. The mean index doesn't rise from 656 nm to 486, where it is 3.69 and 3.57, so it has no Abbe number.", "Sunlight (AM1.5G) offers 52.1 mA/cm² above the band gap of 0.88 eV, of which a film 500 nm thick on a mirror, with no reflection at its front, absorbs 45.9 by direct transitions. With only the radiative loss of a perfect absorber with that gap, a film's efficiency would be 24.8%.", "Spin–orbit coupling, which is left out, narrows the least direct gap by 0.20 eV, and may move the onsets by as much.", "The remaining notes are on the crystal's structure and ground state.", "Only estimates put some other structures of this formula higher, so one may still be lower. They rest on stored DFT results in the DFT code's r²SCAN, shifted by a fit to the scale of the DFT code's r²SCAN+rVV10. Only the shift depends on structures that a learned potential relaxed."]}, "run_times": {"this_property": ["HSE06 single point with band energies (12 atoms, 60 k-points, bands at 5 k-points): 95 s on 16 vCPUs (Intel Xeon).", "HSE06 single point (12 atoms, 60 k-points): 3.5 min on 16 vCPUs (AMD EPYC).", "r²SCAN+rVV10 single point with independent-particle optics, 2 runs (12 atoms, 5×5×5 k-mesh): 33 s (1 k-point for the optics, 19 empty bands) and 5.8 min (56 empty bands) on 16 vCPUs (AMD EPYC).", "Together these used 3.0 vCPU-hours."]}}